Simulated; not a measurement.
{"formula": "Er4Ir7Ge6", "space_group": "Im-3m", "property": "plasma frequency and Fermi velocity", "method": {"name": "r²SCAN", "program": "Our DFT code and BoltzTraP2 26.3.1", "known_error": "In our tests on 28 metals, its plasma frequencies missed the measured ones by 13% in the median and were mostly too high, most of all in the magnets Fe and FeSn, at 1.7 and 2.6 times the measured."}, "notes": ["BoltzTraP2 interpolated the bands from 35 irreducible k-points. The sums over the Fermi surface are at 300 K, without spin–orbit coupling. The plasma frequency is Drude's, unscreened. All electrons are taken to have one mean free path λ, which isn't calculated. Correlations that make electrons heavier are left out.", "The remaining notes are on the crystal's structure and ground state.", "Er is calculated as trivalent, with its 4f electrons held in the core, so their moment and levels are left out. Its PAW file is pslibrary's, regenerated with an added f projector that was set by agreement with VASP.", "The ground state's values with spin–orbit coupling are our DFT code's without it, plus the changes that VASP finds in r²SCAN, since our DFT code can't add it with our PAW files that hold 4f electrons in the core."], "values": {"plasma_frequency_eV": 2.59, "rms_fermi_velocity_1e5_m_per_s": 3.82, "resistivity_times_mean_free_path_1e-16_ohm_m2": 30.2}, "structure": {"cell": {"a": 8.308}, "sites": [["Er", "8c", 0.25, 0.25, 0.25], ["Ir", "2a", 0, 0, 0], ["Ir", "12d", 0.25, 0, 0.5], ["Ge", "12e", 0.3181, 0, 0]], "relaxed_in": "r²SCAN", "starting_structure": "a calculated one from the Materials Project"}, "ground_state": {"method": "r²SCAN", "program": "our DFT code", "energy_above_hull_meV_per_atom": 0, "magnetic_order_without_4f_moments": "none"}, "notes_on_the_results": {"notes": ["On their own k-mesh, these sums have 0.30 states per eV and atom at the Fermi level."]}, "run_times": {"this_property": ["Our DFT code, r²SCAN single point with band energies (17 atoms, 6×6×6 k-mesh, bands at 20 k-points): 23 s on 4 vCPUs (AMD EPYC).", "Our DFT code, r²SCAN single point with band energies, 2 runs (17 atoms, 6×6×6 k-mesh): 8 s (bands at 35 k-points) and 49 s (bands at 320 k-points) on 16 vCPUs (AMD EPYC).", "BoltzTraP2, band interpolation and Boltzmann transport, 2 runs (17 atoms): 3 s (4 bands, 20 irreducible k-points) and 3 s (6 bands, 35 irreducible k-points) on 4 vCPUs (AMD EPYC).", "Together these used 17 vCPU-minutes."]}}